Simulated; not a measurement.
{"material": "P6₃/mmc Nb₂GaC(0001) on Cmcm TiSi₂(001)", "family": "joints between two conductors", "design": {"substrate": "TiSi2 Cmcm", "film": "Nb2GaC", "fit": 1}, "method": "One abrupt interface between two stoichiometric slabs in vacuum, at 0 K, with the film strained to the substrate. Indices are on the axes of each space group's standard setting. Each crystal was relaxed beforehand in r²SCAN+rVV10 in VASP. The learned potential PET-MAD ranked its faces and endings, and with D3 chose the arrangement, and but for magnetic metals and some other magnets set the film's thinning and inner displacements and each slab's far face, which DFT holds as they are. r²SCAN+rVV10 in our DFT code (PAW, 480 eV, dipole correction) relaxed up to 6 Å on each side of the interface, and the same atoms of each slab alone, for up to three pairs of endings. The values are those of the pair with the highest work of separation less the cost of its two cuts, which is the potential's less what the bare slabs gain in DFT.", "check_against_measurements": {"summary": "The works were compared with published values for 30 pairs. The 6 pairs of solid elements, whose values rest on estimated surface energies, were 0.27 J/m² off (root mean square), but the 24 of a metal on a carbide, nitride or boride, mostly measured as liquid drops and then raised by 28% (the median by which the solid metals' calculated surface energies exceed their liquids' measured surface tensions), were 1.3 J/m² too high on average, and their differences hardly beat predicting none (1.15 against 1.26 J/m²). The work functions of 41 faces, nearly all of elements, were 0.31 eV off, and 0.11 eV too low on average. Works between other compounds, and the distance, are unchecked. About a fifth of the library was added after this comparison: most of its magnets, ordered alloys and semimetals, every crystal of over 24 atoms, and those with Pr, Nd or a noble gas.", "properties": {"work of separation": {"bar": "missed, with an error in a change of 1.18 J/m², against a bar of 0.45 and 1.44 for predicting no change", "least_change_taken_as_resolved": "1.45 J/m²"}, "contact potential": {"bar": "missed, with an error in a change of 0.41 eV, against a bar of 0.30 and 0.82 for predicting no change", "least_change_taken_as_resolved": "0.45 eV"}}}, "warnings": ["Nothing tests how far the two crystals would react in time, or whether this interface could be grown. Other faces, endings or oxygen contents can give very different values."], "substrate": {"formula": "TiSi2", "space_group": "Cmcm", "lattice_lengths_A": [3.522, 13.501, 3.563], "face": "(001)", "cells_in_the_ending": 1, "outer_planes_before_relaxing": "TiSi₂, TiSi₂ at 1.8 Å", "on_the_relaxed_bare_face": "each element's outermost atom lies at a depth of 0.0 Å for Si and 0.2 Å for Ti", "bare_work_function_eV": 4.58}, "film": {"formula": "Nb2GaC", "space_group": "P6_3/mmc", "lattice_lengths_A": [3.126, 3.126, 13.54], "face": "(0001)", "cells_in_the_ending": 1, "outer_planes_before_relaxing": "Nb, C at 1.2 Å, Nb at 2.5 Å", "on_the_relaxed_bare_face": "each element's outermost atom lies at a depth of 0.0 Å for Nb, 1.1 Å for C and 4.5 Å for Ga", "note": "The lattice lengths are the unstrained crystal's, and the bare levels the strained film's.", "bare_work_function_eV": 4.69}, "fit": "11 cells of Nb₂GaC(0001) on 4 of TiSi₂(001), with [14-50] along [310], in 95.1 Å² and 172 atoms; the film is strained by +4.5% and −2.2% in the plane and −1.0% along its normal", "values": {"work_of_separation_J_per_m2": 4.42, "shortest_distance_across_A": 2.57, "contact_potential_eV": 0.12}, "standard_errors": {}, "definitions": {"work_of_separation_J_per_m2": "The energy to part the interface into two relaxed slabs, with the film still strained.", "shortest_distance_across_A": "The shortest distance between an atom of the substrate and one of the film.", "contact_potential_eV": "The film's work function less the substrate's, on the bare faces that join."}, "search": ["the learned potential PET-MAD, with D3's dispersion, relaxed 32 placings of 2 pairs of endings, and has a work of separation of 4.98 J/m² for this one", "TiSi₂ ends, before relaxing and in one cell of its face, in TiSi₂, TiSi₂ at 1.8 Å", "Nb₂GaC ends, before relaxing and in one cell of its face, in Nb, C at 1.2 Å, Nb at 2.5 Å"], "other_endings": [], "bonding": "shortest distance across 2.57 Å (Nb–Si, the film's atom first); contacts within 1.17 times their covalent radii and 0.7 Å of both atoms' shortest: Nb–Si 23.1 per nm² at 2.57–3.16 Å, Nb–Ti 10.5 per nm² at 2.79–3.26 Å", "structure": {"cell_A": [[5.284, 6.751, 0.0], [-8.806, 6.751, 0.0], [0.0, 0.0, 38.4]], "symbols": "Ti Si Si Ti Si Si Ti Si Si Ti Si Si Ti Si Si Ti Si Si Ti Si Si Ti Si Si Ti Si Si Ti Si Si Ti Si Si Ti Si Si Ti Si Si Ti Si Si Ti Si Si Ti Si Si Ti Si Si Ti Si Si Ti Si Si Ti Si Si Ti Si Si Ti Si Si Ti Si Si Ti Si Si Ti Si Si Ti Si Si Ti Si Si Ti Si Si Ga Nb C Nb Ga Nb C Nb Ga Nb C Nb Ga Nb C Nb Ga Nb C Nb Ga Nb C Nb Ga Nb C Nb Ga Nb C Nb Ga Nb C Nb Ga Nb C Nb Ga Nb C Nb Ga Nb C Nb Ga Nb C Nb Ga Nb C Nb Ga Nb C Nb Ga Nb C Nb Ga Nb C Nb Ga Nb C Nb Ga Nb C Nb Ga Nb C Nb Ga Nb C Nb Ga Nb C Nb", "substrate_atoms": 84, "positions_from_the_learned_potential_A": [[-3.52, 12.13, 7.34], [-3.52, 7.34, 7.14], [-1.76, 10.13, 7.29], [-1.76, 8.12, 9.03], [-7.04, 5.96, 9.06], [-3.52, 10.14, 9.0], [-3.52, 12.1, 10.84], [-3.52, 7.56, 10.81], [-1.76, 10.12, 10.82], [-1.76, 8.14, 12.57], [-7.04, 5.96, 12.57], [-3.52, 10.13, 12.57], [-3.53, 12.09, 14.31], [-3.52, 7.59, 14.33], [-1.76, 10.1, 14.35], [-1.74, 8.15, 16.11], [-7.06, 5.95, 16.02], [-3.52, 10.09, 16.12], [-3.5, 12.08, 17.7], [-3.58, 7.44, 18.01], [-1.63, 10.16, 17.94], [-5.28, 5.38, 7.34], [0.0, 7.34, 7.14], [-3.52, 3.38, 7.29], [1.76, 8.12, 9.03], [-3.52, 5.96, 9.06], [0.0, 10.14, 9.0], [-5.28, 5.35, 10.84], [-0.0, 7.56, 10.81], [-3.52, 3.37, 10.82], [1.76, 8.14, 12.57], [-3.52, 5.96, 12.57], [-0.0, 10.13, 12.57], [-5.28, 5.36, 14.31], [0.0, 7.56, 14.33], [-3.51, 3.38, 14.33], [1.78, 8.15, 16.06], [-3.5, 6.02, 16.06], [0.02, 10.13, 16.1], [-5.28, 5.44, 17.69], [0.15, 7.49, 18.05], [-3.52, 3.56, 17.94], [1.76, 5.38, 7.34], [-7.04, 7.34, 7.14], [-5.28, 10.13, 7.29], [-5.28, 8.12, 9.03], [3.52, 5.96, 9.06], [1.76, 3.39, 9.0], [1.76, 5.35, 10.84], [-7.05, 7.56, 10.81], [-5.28, 10.12, 10.82], [-5.28, 8.14, 12.57], [3.52, 5.96, 12.57], [1.76, 3.38, 12.57], [1.76, 5.34, 14.32], [-7.06, 7.58, 14.32], [-5.29, 10.1, 14.36], [-5.32, 8.13, 16.1], [3.52, 5.96, 16.07], [1.75, 3.36, 16.14], [1.79, 5.35, 17.77], [-7.09, 7.3, 17.96], [-5.3, 10.07, 17.9], [-1.76, 5.38, 7.34], [3.52, 7.34, 7.14], [-0.0, 3.38, 7.29], [0.0, 1.37, 9.03], [0.0, 5.96, 9.06], [-1.76, 3.39, 9.0], [-1.76, 5.35, 10.84], [3.52, 7.56, 10.81], [-0.0, 3.37, 10.82], [0.0, 1.39, 12.57], [-0.0, 5.96, 12.57], [-1.76, 3.38, 12.57], [-1.75, 5.36, 14.32], [3.52, 7.56, 14.32], [-0.01, 3.36, 14.35], [-0.03, 1.37, 16.09], [0.03, 6.02, 16.1], [-1.77, 3.38, 16.13], [-1.72, 5.43, 17.75], [3.52, 7.45, 17.94], [-0.08, 3.29, 17.93], [2.48, 5.2, 31.26], [2.24, 7.02, 29.17], [0.86, 5.79, 27.96], [2.53, 5.17, 26.75], [2.3, 7.0, 24.61], [2.54, 5.19, 22.5], [0.87, 5.77, 21.35], [2.21, 7.02, 20.1], [-4.41, 9.49, 31.26], [-4.65, 11.32, 29.17], [-6.02, 10.09, 27.96], [-4.35, 9.47, 26.75], [-4.58, 11.29, 24.61], [-4.36, 9.46, 22.45], [-6.01, 10.06, 21.27], [-4.71, 11.35, 20.08], [-2.49, 7.04, 31.26], [-2.73, 8.86, 29.17], [-4.1, 7.63, 27.96], [-2.43, 7.02, 26.75], [-2.66, 8.84, 24.61], [-2.45, 7.02, 22.48], [-4.09, 7.62, 21.26], [-2.7, 8.91, 20.03], [-1.69, 1.51, 31.26], [-1.92, 3.34, 29.17], [1.99, 8.86, 27.96], [-1.63, 1.49, 26.75], [-1.86, 3.32, 24.61], [-1.63, 1.49, 22.44], [1.96, 8.88, 21.25], [-1.91, 3.36, 20.05], [-3.29, 12.56, 31.26], [-0.0, 0.89, 29.17], [3.91, 6.41, 27.96], [-3.23, 12.54, 26.75], [0.06, 0.86, 24.61], [-3.23, 12.56, 22.42], [3.91, 6.45, 21.24], [0.01, 0.98, 19.88], [-1.37, 10.1, 31.26], [-1.6, 11.93, 29.17], [-2.98, 10.7, 27.96], [-1.31, 10.08, 26.75], [-1.54, 11.91, 24.61], [-1.32, 10.1, 22.46], [-3.0, 10.71, 21.25], [-1.64, 11.96, 19.98], [0.55, 7.65, 31.26], [0.32, 9.48, 29.17], [-1.06, 8.25, 27.96], [0.61, 7.63, 26.75], [0.38, 9.45, 24.61], [0.6, 7.66, 22.49], [-1.08, 8.28, 21.28], [0.3, 9.51, 20.01], [-0.57, 4.58, 31.26], [-0.8, 6.41, 29.17], [-2.18, 5.18, 27.96], [-0.51, 4.56, 26.75], [-0.74, 6.39, 24.61], [-0.52, 4.54, 22.51], [-2.17, 5.15, 21.33], [-0.76, 6.42, 20.18], [1.36, 2.13, 31.26], [1.12, 3.96, 29.17], [-0.26, 2.72, 27.96], [1.41, 2.11, 26.75], [1.18, 3.93, 24.61], [1.43, 2.07, 22.42], [-0.25, 2.72, 21.29], [1.13, 3.95, 20.11], [-5.53, 6.42, 31.26], [-5.77, 8.25, 29.17], [-7.14, 7.02, 27.96], [-5.47, 6.4, 26.75], [-5.7, 8.23, 24.61], [-5.49, 6.4, 22.42], [-7.14, 7.05, 21.19], [-5.65, 8.23, 19.89], [-3.61, 3.97, 31.26], [-3.85, 5.8, 29.17], [-5.22, 4.57, 27.96], [-3.55, 3.95, 26.75], [-3.78, 5.77, 24.61], [-3.58, 3.93, 22.47], [-5.24, 4.57, 21.25], [-3.78, 5.76, 20.06]], "relaxed_positions_A": [[-3.52, 12.13, 7.34], [-3.52, 7.34, 7.14], [-1.76, 10.13, 7.29], [-1.76, 8.12, 9.03], [-7.04, 5.96, 9.06], [-3.52, 10.14, 9.0], [-3.52, 12.1, 10.84], [-3.52, 7.56, 10.81], [-1.76, 10.12, 10.82], [-1.76, 8.14, 12.57], [-7.04, 5.96, 12.57], [-3.52, 10.13, 12.57], [-3.53, 12.1, 14.33], [-3.52, 7.57, 14.35], [-1.76, 10.11, 14.38], [-1.76, 8.13, 16.17], [-7.04, 5.97, 16.07], [-3.53, 10.1, 16.18], [-3.49, 12.1, 17.76], [-3.57, 7.42, 18.07], [-1.66, 10.18, 18.0], [-5.28, 5.38, 7.34], [0.0, 7.34, 7.14], [-3.52, 3.38, 7.29], [1.76, 8.12, 9.03], [-3.52, 5.96, 9.06], [0.0, 10.14, 9.0], [-5.28, 5.35, 10.84], [-0.0, 7.56, 10.81], [-3.52, 3.37, 10.82], [1.76, 8.14, 12.57], [-3.52, 5.96, 12.57], [0.0, 10.13, 12.57], [-5.28, 5.37, 14.33], [-0.0, 7.56, 14.36], [-3.52, 3.37, 14.36], [1.78, 8.13, 16.12], [-3.51, 6.03, 16.12], [0.01, 10.11, 16.18], [-5.28, 5.43, 17.76], [0.09, 7.5, 18.07], [-3.54, 3.5, 18.0], [1.76, 5.38, 7.34], [-7.04, 7.34, 7.14], [-5.28, 10.13, 7.29], [-5.28, 8.12, 9.03], [3.52, 5.96, 9.06], [1.76, 3.39, 9.0], [1.76, 5.35, 10.84], [-7.05, 7.56, 10.81], [-5.28, 10.12, 10.82], [-5.28, 8.14, 12.57], [3.52, 5.96, 12.57], [1.76, 3.38, 12.57], [1.75, 5.36, 14.34], [-7.04, 7.57, 14.34], [-5.29, 10.11, 14.38], [-5.31, 8.13, 16.16], [3.52, 5.96, 16.1], [1.76, 3.36, 16.18], [1.76, 5.37, 17.81], [-7.07, 7.33, 18.0], [-5.31, 10.11, 17.97], [-1.76, 5.38, 7.34], [3.52, 7.34, 7.14], [-0.0, 3.38, 7.29], [0.0, 1.37, 9.03], [0.0, 5.96, 9.06], [-1.76, 3.39, 9.0], [-1.76, 5.35, 10.84], [3.52, 7.56, 10.81], [-0.0, 3.37, 10.82], [0.0, 1.39, 12.57], [0.0, 5.96, 12.57], [-1.76, 3.38, 12.57], [-1.76, 5.37, 14.35], [3.53, 7.55, 14.35], [-0.01, 3.37, 14.38], [-0.01, 1.36, 16.14], [0.01, 6.02, 16.13], [-1.76, 3.37, 16.18], [-1.73, 5.39, 17.81], [3.54, 7.44, 17.97], [-0.07, 3.3, 17.97], [2.48, 5.21, 31.35], [2.25, 7.04, 29.26], [0.87, 5.81, 28.05], [2.54, 5.19, 26.84], [2.31, 7.01, 24.7], [2.54, 5.2, 22.59], [0.87, 5.79, 21.41], [2.19, 7.06, 20.15], [-4.4, 9.51, 31.35], [-4.64, 11.33, 29.26], [-6.01, 10.1, 28.05], [-4.35, 9.49, 26.84], [-4.57, 11.31, 24.7], [-4.35, 9.48, 22.54], [-6.02, 10.07, 21.35], [-4.7, 11.38, 20.17], [-2.48, 7.05, 31.35], [-2.72, 8.88, 29.26], [-4.09, 7.65, 28.05], [-2.42, 7.03, 26.84], [-2.65, 8.85, 24.7], [-2.43, 7.04, 22.58], [-4.09, 7.64, 21.34], [-2.71, 8.91, 20.12], [-1.68, 1.53, 31.35], [-1.92, 3.36, 29.26], [1.99, 8.88, 28.05], [-1.62, 1.51, 26.84], [-1.85, 3.33, 24.7], [-1.61, 1.52, 22.53], [1.98, 8.91, 21.34], [-1.92, 3.41, 20.17], [-3.28, 12.57, 31.35], [0.0, 0.9, 29.26], [3.91, 6.42, 28.05], [-3.23, 12.55, 26.84], [0.07, 0.88, 24.7], [-3.24, 12.58, 22.52], [3.9, 6.47, 21.31], [0.01, 1.0, 19.96], [-1.36, 10.12, 31.35], [-1.6, 11.95, 29.26], [-2.97, 10.72, 28.05], [-1.3, 10.1, 26.84], [-1.53, 11.92, 24.7], [-1.33, 10.13, 22.56], [-3.0, 10.72, 21.32], [-1.64, 11.99, 20.08], [0.56, 7.66, 31.35], [0.33, 9.49, 29.26], [-1.05, 8.26, 28.05], [0.62, 7.64, 26.84], [0.39, 9.47, 24.7], [0.61, 7.67, 22.58], [-1.07, 8.29, 21.36], [0.3, 9.55, 20.13], [-0.56, 4.6, 31.35], [-0.8, 6.43, 29.26], [-2.17, 5.19, 28.05], [-0.5, 4.58, 26.84], [-0.73, 6.4, 24.7], [-0.5, 4.57, 22.61], [-2.16, 5.19, 21.43], [-0.77, 6.44, 20.24], [1.36, 2.14, 31.35], [1.13, 3.97, 29.26], [-0.25, 2.74, 28.05], [1.42, 2.12, 26.84], [1.19, 3.95, 24.7], [1.43, 2.1, 22.51], [-0.26, 2.74, 21.36], [1.14, 3.97, 20.18], [-5.52, 6.44, 31.35], [-5.76, 8.27, 29.26], [-7.13, 7.04, 28.05], [-5.47, 6.42, 26.84], [-5.69, 8.24, 24.7], [-5.48, 6.43, 22.53], [-7.13, 7.07, 21.27], [-5.67, 8.27, 19.97], [-3.6, 3.98, 31.35], [-3.84, 5.81, 29.26], [-5.21, 4.58, 28.05], [-3.55, 3.96, 26.84], [-3.77, 5.79, 24.7], [-3.57, 3.96, 22.58], [-5.24, 4.61, 21.34], [-3.79, 5.79, 20.16]], "largest_force_eV_per_A": 0.043}, "run_times": ["structure search with the learned potential PET-MAD and D3 (172 atoms): 175 s on 16 vCPUs (Intel Xeon).", "r²SCAN+rVV10 relaxation of a slab in our DFT code, 3 runs (84 to 172 atoms): 72 to 295 s each on 16 vCPUs (Intel Xeon).", "r²SCAN+rVV10 single point of a slab in our DFT code (172 atoms): 174 s on 60 vCPUs (Intel Xeon).", "r²SCAN+rVV10 single point of a slab in our DFT code, 2 runs (84 to 88 atoms): 60 to 103 s each on 16 vCPUs (Intel Xeon)."]}